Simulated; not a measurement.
{"formula": "C14H8N4S2", "space_group": "P2_1/c", "property": "effective masses", "method": {"name": "r²SCAN+rVV10 without spin–orbit coupling or phonons, as the bare bands' conductivity masses, averaged over each edge's carriers at 300 K", "program": "The DFT code and BoltzTraP2 26.3.1", "known_error": "We have no test on crystals of molecules, whose masses depend strongly on the functional, and whose real carriers often hop as small polarons."}, "notes": ["A carrier's mass is the harmonic mean over directions.", "The distance to the next band is the least at one k-point, among the states within 0.1 eV of the edge.", "Coordinates of k are in the reciprocal axes of the conventional cell."], "caution": "The crystal's structure or ground state is in some doubt; see the notes after the results.", "values": {"electron_mass_mₑ": 2.2, "electron_masses_by_direction_mₑ": {"at 13° from the normal to the bc plane": 1.3, "at 13° from c": 3.4, "along b": 3.6}, "electron_density_of_states_mass_mₑ": 3.2, "effective_density_of_conduction_states_at_300_K_per_cm3": 1.4e+20, "conduction_bottom_at": "near k = (0.49, 0, −0.66)", "distance_to_the_next_conduction_band_eV": 0.0, "hole_mass_mₑ": 2.0, "hole_masses_by_direction_mₑ": {"along a": 0.69, "normal to the ab plane": 26, "along b": 35}, "hole_density_of_states_mass_mₑ": 4.6, "effective_density_of_valence_states_at_300_K_per_cm3": 2.5e+20, "valence_top_at": "zone-boundary point k = (0.5, 0, 0)", "distance_to_the_next_valence_band_eV": 0.0}, "structure": {"cell": {"a": 4.328, "b": 10.899, "c": 12.965, "beta": 105.19}, "sites": [["C", "4e", 0.0356, 0.0614, 0.0136], ["C", "4e", 0.1365, 0.5462, 0.2047], ["C", "4e", 0.1426, 0.3344, 0.2431], ["C", "4e", 0.2342, 0.583, 0.8949], ["C", "4e", 0.2846, 0.0508, 0.7703], ["C", "4e", 0.3051, 0.0784, 0.1002], ["C", "4e", 0.4385, 0.5322, 0.6405], ["H", "4e", 0.2301, 0.6388, 0.2191], ["H", "4e", 0.2379, 0.2466, 0.7898], ["H", "4e", 0.4078, 0.1663, 0.1293], ["H", "4e", 0.4444, 0.5965, 0.9616], ["N", "4e", 0.1132, 0.6824, 0.8388], ["N", "4e", 0.121, 0.0312, 0.3767], ["S", "4e", 0.2339, 0.6572, 0.5693]], "relaxed_in": "r²SCAN+rVV10", "starting_structure": "a measured one from the Crystallography Open Database"}, "ground_state": {"method": "r²SCAN+rVV10", "program": "dft", "energy_above_hull_meV_per_atom": 262, "magnetic_order": "none"}, "notes_on_the_results": {"notes": ["The valence band comes within 0.02 eV of its top at a point near k = (0.49, 0, −0.66) too.", "The remaining notes are on the crystal's structure and ground state.", "In our tests on crystals of molecules, so narrow a gap in r²SCAN+rVV10 was typically 25 to 40% narrower than HSE06's, which may itself be too narrow."]}, "run_times": {"this_property": ["r²SCAN+rVV10 single point with band energies, 7 runs (56 atoms, 20 k-points): from 10 s (bands at 1 k-point) to 42 s (bands at 320 k-points) on 16 vCPUs (AMD EPYC), summing to 3.3 min.", "BoltzTraP2, band interpolation and Boltzmann transport (56 atoms, 6 bands, 622 irreducible k-points): 12 s on 4 vCPUs (AMD EPYC).", "Together these used 53 vCPU-minutes."]}}